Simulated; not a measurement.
{"formula": "CrOF", "space_group": "Cmcm", "property": "band gap", "method": {"name": "HSE06, without phonons or spin–orbit coupling", "program": "dft", "known_error": "In our tests on 44 magnetic insulators of 3d metals, HSE06 missed the measured gap, mostly an edge of absorption, by 0.7 eV on average, and was usually too wide."}, "notes": ["The least direct gap is taken within one spin.", "Excitations within a partly filled d shell can absorb light far below this gap.", "Coordinates of k are in the reciprocal axes of the conventional cell.", "The remaining notes are on the crystal's structure and ground state.", "r²SCAN+U+rVV10 can choose the wrong magnetic order, or give one to a crystal that really has none."], "caution": "The crystal's structure or ground state is in some doubt; see the notes after the results.", "values": {"band_gap_eV": 4.09, "gap_type": "indirect, but nearly direct", "valence_top_at": "Γ", "conduction_bottom_at": "zone-boundary point k = (0, 1, 0)", "least_direct_gap_eV": 4.1, "least_direct_gap_at": "zone-boundary point k = (0, 1, 0)", "sizes_of_the_largest_moments_within_atomic_spheres_μB": {"Cr": 2.46}}, "structure": {"cell": {"a": 3.878, "b": 13.027, "c": 2.985}, "sites": [["Cr", "4c", 0, 0.1842, 0.25], ["O", "4c", 0, 0.7143, 0.25], ["F", "4c", 0, 0.9103, 0.25]], "relaxed_in": "r²SCAN+U+rVV10 (U = 1 eV on Cr)", "starting_structure": "a calculated one from the Alexandria database"}, "ground_state": {"method": "r²SCAN+U+rVV10", "program": "dft", "energy_above_hull_meV_per_atom": 72, "band_gap_eV": 2.45, "magnetic_order": "ferromagnetic", "kind_of_order_is_decided_in_this_method": false}, "notes_on_the_results": {"notes": ["Both edges belong to the majority spin.", "The remaining notes are on the crystal's structure and ground state.", "Another structure of this formula, one from the Materials Project in space group Pmmn, lies 29 meV per atom below the crystal.", "The magnetic order is undecided, since the lowest states are too close to rank with confidence."]}, "run_times": {"this_property": ["HSE06 single point with band energies (6 atoms, 96 k-points, bands at 3 k-points, spin-polarised): 17 s on 16 vCPUs (AMD EPYC)."]}}